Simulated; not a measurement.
{"formula": "Sr3Au4Sn2", "space_group": "C2/m", "property": "orbital make-up of the electronic states", "method": {"name": "r²SCAN, with Löwdin's projections of the states", "program": "our DFT code", "known_error": "In our tests on 61 crystals, our DFT code and VASP agreed within 0.05 eV on a centre and 1 point on a share nine times in ten, but another choice of orbitals often changes a share by 10 to 60% of itself, and typically moves a centre by 0.1 eV, or by 0.3 for an early metal's d and 0.7 for a metal's p."}, "notes": ["Our DFT code projects the states on free atoms' orbitals, made orthogonal by Löwdin's method, and our own script averages over energy, so counts and shares are approximate.", "A shell's centre is the mean energy of the middle 80% of its filled states, over all its element's atoms, and its marks are the means around their 10% and 90% points. Its count includes its share of the bonds, so a formally empty shell has one too.", "Energies are from the Fermi level, and states are counted down to −12 eV, or −17 for Sn 5s and Sn 5p. A shell may have gaps between its marks, so its centre is a mean and needn't be a level. Weight in a distant band can pull a mark far out, and the centre too.", "Densities of states are of both spins, and are converged to about 5%, except beside narrow peaks and in dips. Those at the Fermi level are averaged over about 0.1 eV, so beside a steep edge they take in its tail.", "The rest of the states lies in shells that aren't named, such as most elements' outer s, or in no orbital, as between the atoms. Most metals' empty p shells aren't projected on, so their neighbours' counts and shares take in part of that weight.", "The empty d shell of Sr is projected on for the shares, and not for the counts.", "The d shell of Sr is wide enough to take in part of the neighbours' states, so its weight at the Fermi level can be too high.", "These states are calculated without spin–orbit coupling, which would split Au 5d and Sn 5p."], "structure": {"cell": {"a": 11.71, "b": 4.726, "c": 9.301, "beta": 112.52}, "sites": [["Sr", "2a", 0, 0, 0], ["Sr", "4i", 0.3644, 0, 0.3064], ["Au", "4i", 0.0903, 0, 0.4235], ["Au", "4i", 0.279, 0, 0.9359], ["Sn", "4i", 0.3394, 0, 0.6719]], "relaxed_in": "r²SCAN", "starting_structure": "a calculated one from the Alexandria database"}, "values": {"filled_shells": {"Au 5d": {"electrons_per_atom": 9.8, "centre_eV": -4.55, "lower_mark_eV": -5.4, "upper_mark_eV": -3.5}, "Sn 5s": {"electrons_per_atom": 1.7, "centre_eV": -7.21, "lower_mark_eV": -9.0, "upper_mark_eV": -2.1}, "Sn 5p": {"electrons_per_atom": 3.4, "centre_eV": -2.43, "lower_mark_eV": -5.4, "upper_mark_eV": -0.3}}, "states_at_the_fermi_level_per_eV_per_atom": 0.47, "mean_states_per_eV_per_atom_in_ranges_from_the_fermi_level": {"−1.5 to 0 eV": 0.46, "−0.3 to 0 eV": 0.46, "0 to 0.3 eV": 0.48, "0 to 1.5 eV": 0.38}, "shares_at_the_fermi_level_percent": {"Sn 5p": 38, "Sr 4d": 33, "Au 5d": 8, "Sn 5s": 2, "the rest": 18}, "states_at_the_fermi_level_per_eV_per_atom_of_its_element": {"Sr 4d": 0.46, "Au 5d": 0.085, "Sn 5s": 0.039, "Sn 5p": 0.8}}, "ground_state": {"method": "r²SCAN", "program": "our DFT code", "energy_above_hull_meV_per_atom": 46, "magnetic_order": "none"}, "notes_on_the_results": {"notes": ["Within 1.5 eV of the Fermi level the density of states, per eV and atom and averaged over about 0.1 eV, is highest (0.54) at −0.55 eV. It stays above half of that from −1.98 to +0.72 eV, which reaches beyond those 1.5 eV. Within 1.5 eV of the Fermi level it is lowest (0.26) at +0.85 eV."]}, "run_times": {"this_property": ["Our DFT code, r²SCAN single point with density of states, 2 runs (9 atoms, 9×9×9 k-mesh, 16×16×16 k-mesh for the density of states): 1.7 to 1.8 min each on 16 vCPUs (AMD EPYC).", "Of these, the runs added for the analysis of the shells (methods run: r²SCAN) used 29 vCPU-minutes.", "Of these, the runs added for the analysis of the Fermi level (methods run: r²SCAN) used 27 vCPU-minutes.", "A calculation may also rest on runs that weren't added for it."]}}